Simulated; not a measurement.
{"material": "amorphous Ti₅₃Si₄₇ oxide", "family": "optical oxide films and glasses", "design": {"base": "Ti", "second": "Si", "second_percent": 47, "third": null, "third_percent": 0, "fourth": null, "fourth_percent": 0}, "nominal_atomic_percent": {"O": 66.67, "Si": 15.67, "Ti": 17.67}, "method": "One cell of this glass, which learned potentials quenched from the melt and DFT then relaxed. One cell's values scatter about the glass's. Springs kept the hot anions from pairing. So fast a quench leaves more disorder than a real glass has, and the composition may really crystallise or unmix. VASP then calculated the cells in r²SCAN+rVV10 at one k-point, without spin. A cell counts as relaxed if no force is over 0.15 eV/Å. A learned potential proposes how the ions follow a strain or a field, and directions in which it slides are pinned. That can leave one cell's modulus a fifth too high. The moduli are Voigt's averages, an upper bound. Neighbours are counted within 1.32 times the cation's usual distance to its three nearest anions, and their means are over the cations. The mean bond length averages each kind of bond's median. The formation energy is from the elements' crystals and molecules, whose runs had their own cutoff and k-meshes, with no correction. The electrons' responses are plain r²SCAN's. The spectrum is of independent electrons on a finer mesh, with the empty bands raised by HSE06's shift. Tauc's line is fitted where α is 30,000 to 200,000 per cm, and no gap is given where it ends well below the cells' lowest transitions. The index is at 633 nm, from ε∞ in a finite field, with that spectrum's dispersion.", "check_against_measurements": {"summary": "Against measurements on dense films and bulk glasses of oxides and oxynitrides, this method's mean error, and its root-mean-square error in a change, were: density 1% low and 5% (45 cases); Young's modulus 18% low and 21% (29 cases); index 1% high and 3% (34 cases); dielectric constant κ 3% low and 37% (76 cases); Tauc gap 13% low and 23% (31 cases, and 1 with no value). Over amorphous materials of all sorts, they were 1% high and 2% for 50 bond lengths, and 1% high and 13% for 53 coordination numbers. No formation energy or thermal conductivity was compared.", "properties": {"density": {"bar": "met", "least_change_taken_as_resolved": "12%"}, "Young's modulus": {"bar": "missed, with an error in a change of 21% (23% among films), against a bar of 11% and 64% for predicting no change", "least_change_taken_as_resolved": "26%"}, "refractive index": {"bar": "missed, with an error in a change of 4.1% among films, against a bar of 3.5% and 19% for predicting no change", "least_change_taken_as_resolved": "7%"}, "dielectric constant κ": {"bar": "missed, with an error in a change of 37% (45% among films), against a bar of 15% and 90% for predicting no change", "least_change_taken_as_resolved": "57%"}, "Tauc gap": {"bar": "missed, with an error in a change of 23%, against a bar of 9% and 39% for predicting no change", "least_change_taken_as_resolved": "26%"}, "mean bond length": {"bar": "missed, with an error in a change of 2.7% among films, against a bar of 2% and 22% for predicting no change", "least_change_taken_as_resolved": "4%"}, "mean coordination number": {"bar": "missed, with an error in a change of 13% (15% among films), against a bar of 10% and 69% for predicting no change", "least_change_taken_as_resolved": "17%"}}}, "atoms_in_the_cell": {"O": 68, "Si": 16, "Ti": 18}, "density_g_per_cm3": 2.912, "youngs_modulus_gpa": 78.088, "mean_coordination": 4.647, "mean_bond_length_angstrom": 1.776, "formation_energy_ev_per_atom": -3.112, "bulk_modulus_gpa": 62.787, "shear_modulus_gpa": 30.203, "failures": [], "structure_from_the_learned_potential": {"cubic_cell_side_angstrom": 11.093, "positions_angstrom": {"O": [[4.95, 4.291, 9.403], [8.151, 7.236, 5.78], [8.55, 6.408, 8.62], [0.538, 4.048, 4.633], [1.936, 5.017, 0.706], [2.091, 0.203, 1.034], [6.684, 8.922, 10.739], [6.444, 2.663, 10.792], [10.438, 2.548, 3.11], [4.713, 2.077, 7.987], [9.034, 10.865, 3.671], [8.546, 8.952, 1.901], [2.689, 7.575, 6.738], [9.447, 4.359, 6.632], [1.144, 4.99, 7.519], [2.892, 3.41, 2.624], [6.808, 5.262, 10.939], [7.903, 1.931, 4.626], [2.291, 9.446, 2.758], [4.095, 5.096, 4.748], [8.933, 1.656, 10.45], [8.26, 10.867, 6.187], [1.957, 1.695, 8.559], [6.204, 0.088, 8.718], [5.779, 6.793, 8.956], [7.707, 8.893, 7.83], [5.616, 7.356, 6.327], [5.853, 3.161, 3.415], [8.27, 4.088, 3.098], [9.487, 10.79, 8.495], [1.367, 2.166, 6.108], [9.729, 8.887, 10.509], [8.354, 10.628, 0.126], [2.592, 2.588, 0.045], [10.068, 8.995, 6.574], [5.747, 0.175, 0.42], [10.261, 8.541, 3.771], [3.85, 1.996, 4.949], [9.897, 5.78, 4.508], [1.34, 0.691, 3.517], [3.94, 5.522, 7.358], [0.844, 10.587, 7.402], [10.921, 10.252, 1.909], [0.24, 6.942, 6.111], [1.908, 7.998, 0.272], [4.046, 10.451, 4.511], [0.711, 10.161, 10.125], [10.774, 6.278, 10.58], [5.802, 0.68, 6.108], [10.654, 5.245, 1.836], [6.65, 5.008, 7.442], [7.367, 2.3, 7.611], [8.095, 7.191, 0.195], [10.389, 2.465, 8.292], [0.101, 1.361, 10.394], [3.011, 6.455, 9.658], [10.303, 1.19, 5.543], [4.116, 8.89, 10.097], [10.948, 3.727, 10.831], [8.884, 4.0, 9.547], [3.623, 0.315, 9.638], [4.594, 7.005, 0.587], [1.687, 9.372, 5.225], [0.985, 7.895, 8.569], [3.703, 7.853, 4.286], [4.537, 4.189, 0.841], [3.399, 0.172, 6.891], [7.589, 1.73, 2.042]], "Si": [[8.878, 9.869, 7.298], [2.975, 3.794, 1.051], [7.407, 2.746, 3.304], [3.427, 1.111, 8.209], [5.257, 5.36, 8.264], [4.272, 0.554, 5.559], [9.668, 9.67, 2.801], [8.843, 0.677, 4.986], [1.366, 10.692, 2.323], [2.956, 9.272, 4.215], [3.363, 7.611, 10.753], [10.109, 2.683, 9.903], [8.276, 8.917, 0.282], [5.691, 4.058, 10.819], [0.343, 5.083, 0.44], [6.108, 1.28, 7.596]], "Ti": [[0.523, 2.043, 4.399], [9.975, 10.931, 10.228], [6.151, 7.09, 10.758], [4.082, 6.717, 5.655], [8.889, 5.848, 10.193], [11.088, 5.051, 6.074], [0.959, 8.919, 6.798], [7.193, 7.244, 7.244], [2.228, 6.36, 8.028], [10.075, 4.357, 3.285], [1.952, 1.013, 10.553], [5.275, 10.351, 10.099], [0.444, 1.332, 7.321], [7.318, 1.221, 0.376], [9.845, 7.486, 5.153], [0.495, 8.385, 10.258], [4.168, 3.481, 3.958], [8.198, 3.915, 7.782]]}}, "structure_relaxed_by_dft": {"cubic_cell_side_angstrom": 11.1, "positions_angstrom": {"O": [[4.957, 4.295, 9.406], [8.175, 7.214, 5.816], [8.547, 6.421, 8.637], [0.542, 4.048, 4.646], [1.941, 5.018, 0.694], [2.096, 0.197, 1.032], [6.699, 8.92, 10.719], [6.44, 2.653, 10.79], [10.452, 2.55, 3.123], [4.719, 2.083, 7.99], [9.053, 10.877, 3.672], [8.551, 8.963, 1.898], [2.691, 7.575, 6.746], [9.456, 4.375, 6.635], [1.14, 4.99, 7.532], [2.888, 3.41, 2.622], [6.82, 5.262, 10.94], [7.913, 1.938, 4.631], [2.274, 9.438, 2.763], [4.094, 5.089, 4.769], [8.939, 1.661, 10.457], [8.26, 10.88, 6.191], [1.955, 1.695, 8.565], [6.227, 0.097, 8.729], [5.78, 6.794, 8.962], [7.713, 8.906, 7.853], [5.618, 7.361, 6.343], [5.857, 3.168, 3.429], [8.285, 4.093, 3.101], [9.5, 10.809, 8.497], [1.379, 2.155, 6.114], [9.731, 8.897, 10.502], [8.364, 10.64, 0.127], [2.589, 2.586, 0.04], [10.072, 9.008, 6.585], [5.762, 0.154, 0.416], [10.271, 8.547, 3.776], [3.839, 2.0, 4.951], [9.918, 5.788, 4.506], [1.327, 0.678, 3.52], [3.936, 5.525, 7.367], [0.843, 10.594, 7.422], [10.926, 10.252, 1.894], [0.235, 6.95, 6.139], [1.907, 8.007, 0.27], [4.035, 10.46, 4.506], [0.709, 10.183, 10.145], [10.784, 6.288, 10.584], [5.798, 0.679, 6.107], [10.68, 5.253, 1.845], [6.655, 5.014, 7.441], [7.379, 2.299, 7.603], [8.102, 7.191, 0.201], [10.393, 2.477, 8.29], [0.103, 1.374, 10.39], [3.014, 6.454, 9.669], [10.313, 1.201, 5.552], [4.108, 8.898, 10.078], [10.931, 3.741, 10.842], [8.874, 4.004, 9.536], [3.631, 0.321, 9.644], [4.599, 7.019, 0.581], [1.688, 9.367, 5.242], [1.001, 7.915, 8.585], [3.705, 7.853, 4.294], [4.54, 4.19, 0.836], [3.398, 0.175, 6.897], [7.593, 1.737, 2.041]], "Si": [[8.88, 9.884, 7.303], [2.977, 3.793, 1.046], [7.414, 2.751, 3.308], [3.429, 1.118, 8.214], [5.26, 5.36, 8.262], [4.266, 0.555, 5.556], [9.676, 9.677, 2.801], [8.855, 0.68, 4.989], [1.363, 10.69, 2.317], [2.95, 9.272, 4.22], [3.364, 7.622, 10.755], [10.112, 2.693, 9.901], [8.282, 8.925, 0.278], [5.697, 4.056, 10.821], [0.346, 5.093, 0.437], [6.115, 1.282, 7.595]], "Ti": [[0.539, 2.044, 4.41], [9.978, 10.95, 10.232], [6.159, 7.092, 10.763], [4.085, 6.723, 5.661], [8.892, 5.85, 10.205], [0.001, 5.053, 6.086], [0.955, 8.917, 6.816], [7.195, 7.255, 7.266], [2.234, 6.359, 8.038], [10.09, 4.362, 3.292], [1.952, 1.005, 10.556], [5.286, 10.353, 10.095], [0.445, 1.326, 7.331], [7.324, 1.22, 0.375], [9.854, 7.486, 5.158], [0.492, 8.405, 10.268], [4.167, 3.483, 3.962], [8.196, 3.917, 7.777]]}}, "run_times": ["melt and quench on the learned potential PET-MAD-S 1.6 (with VASP's single points, to correct its pressure), 6 runs (102 atoms): 5,909 to 7,497 s each on 4 vCPUs (AMD EPYC).", "r²SCAN+rVV10 relaxation in VASP, 6 runs (102 atoms): 333 to 2,712 s each on 16 vCPUs (AMD EPYC, Intel Xeon).", "r²SCAN response to a field in VASP, 4 runs (102 atoms): 1,296 to 2,473 s each on 16 vCPUs (AMD EPYC, Intel Xeon).", "r²SCAN response to a field in VASP (again, by damped steps, as the Born charges had missed their sum rule) (102 atoms): 3,188 s on 16 vCPUs (AMD EPYC).", "r²SCAN+rVV10 force constants in VASP, 4 runs (102 atoms): 652 to 913 s each on 16 vCPUs (AMD EPYC, Intel Xeon).", "r²SCAN+rVV10 elastic constants in VASP, 6 runs (102 atoms): 857 to 2,068 s each on 16 vCPUs (AMD EPYC, Intel Xeon).", "HSE06 levels in VASP, 4 runs (102 atoms): 180 to 314 s each on 16 vCPUs (AMD EPYC, Intel Xeon).", "r²SCAN optical spectrum in VASP, 4 runs (102 atoms): 547 to 611 s each on 16 vCPUs (AMD EPYC, Intel Xeon)."]}